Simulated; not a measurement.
{"subject": "Diffusion of one O adatom on bare β-Mo₂N(001)", "series": ["Adatoms on bare β-Mo₂N(001), in which the adatom changes", "O adatoms on bare faces of compounds and semiconductors, in which the substrate changes"], "substrate": "The cell has Mo₆₄N₃₂ and one adatom, in 12.01 × 12.01 Å at 90°, and is 21.9 Å high. The slab was cut from the bulk crystal, with 4 atomic layers. The lowest 2 are held at the bulk's places. The best arrangements from annealing with the learned potential PET-MAD-S were at most 0.01 eV lower in DFT. Its lattice constants are r²SCAN+rVV10's. In r²SCAN+rVV10 this slab is slightly lower with weak magnetic moments, which may be an artefact of the functional. The clean slab was relaxed in each semilocal method, also from one random shake, which found nothing lower by over 0.02 eV.", "method": {"rev-vdW-DF2": "Plane-wave PAW in the DFT code, with a cutoff of 510 eV (the middle of a smooth one), 3 × 3 k-points centred on Γ, Gaussian smearing of 0.15 eV extrapolated to zero, and a dipole correction. Sites and saddles were run without spin, unless a test of each found a lower magnetic state. Each site and saddle is converged to 0.03 eV/Å on DFT's own forces, and each saddle's DFT curvature along its path is negative or nearly zero, unless a doubt says otherwise. Forces had an SCF tolerance of 1e-6 eV an atom, which is looser than the default. Each energy had the default, and the program's search for lower electronic states. In a magnetic slab that search keeps the order of the slab's moments.", "r²SCAN+rVV10": "Converged in the same way in the same cell, with a cutoff of 570 eV. Its points began at rev-vdW-DF2's, and it had no search of its own for other sites or paths.", "RPBE": "Converged in the same way in the same cell, with a cutoff of 510 eV. rev-vdW-DF2's points didn't give its barriers, so it had a search of its own, from those paths.", "search": "The learned potential PET-MAD-S v1.6.0 and then PET-OMAD-S v1.0.0, corrected to this case's 48 rev-vdW-DF2 points, proposed the structures. From 9 unlike places it found 3 sites and traced 4 paths between sites. Exchange with the surface's atoms isn't covered. Every energy here is DFT's, but which sites a saddle joins, and the stability of each point in other directions, rest on that corrected potential.", "left_out": "The energies have no zero-point or thermal part, and no spin–orbit coupling. The cell is neutral, and the surface has no defects but those named."}, "known_errors": ["Against 87 measured barriers on flat faces, mostly of metals, r²SCAN+rVV10's median error is 26% (0.08 eV), more often too high than too low, which misses our mark of 20%. Between cases that share an adatom or a substrate and differ by over 0.1 eV, it has the right order in 169 of 186 pairs, with a mean error of 47% of the mean difference. The measurements have errors too, and those of different laboratories sometimes differ severalfold. Only 9 of them aren't on metals (Ge(001), Si(001), TiO2(110), graphene), and there the median error is 31% (0.09 eV), or 26% in PBEsol.", "Against 26 measured adsorption energies of metal atoms, nearly all on metals, r²SCAN+rVV10's median error is 26% (0.53 eV; always guessing the measured median gives 15%), and it binds too strongly in 21. That misses our mark of 10%.", "A harder search from other starts, begun on another potential, was made for 19 random cases of this sort (4 slower ones, on the less symmetric faces above all, had not ended, and may do worse). It changed 1 of 18 barriers by over 0.03 eV (+0.12 eV), and 3 more had a value in only one of the searches. Rearranged structures are only met by chance, and it met one over 0.1 eV below the usual search's lowest in 4 of those cases. In one its lowest site was 0.1 eV (3%) lower.", "Thicker or wider slabs of this sort weren't tried with an adatom."], "meanings": "An adsorption energy is from the clean slab and the free atom, and is negative where the atom binds. A barrier for hopping is the highest saddle on the lowest route that was found from the adatom's lowest site to a copy of it, less that site's energy. A structure counts as rearranged, and not as a site, if an atom of the slab has left its place, or if the adatom lies over 2 Å below where it would touch the slab from above (by covalent radii).", "doubts": ["Some of these results are doubtful; see the notes after them."], "energies_eV": {"barrier for hopping, in the easiest direction": {"rev-vdW-DF2": 0.388, "r²SCAN+rVV10": 0.334, "RPBE": 0.328}, "barrier for hopping, in any other direction": {"rev-vdW-DF2": 0.519, "r²SCAN+rVV10": 0.51, "RPBE": 0.398}, "adsorption energy": {"rev-vdW-DF2": -6.313, "r²SCAN+rVV10": -6.15, "RPBE": -5.671}}, "agreement_between_methods": ["The barrier for hopping spans 0.060 eV among these 3 methods, or 17% of their mean size.", "The adsorption energy spans 0.642 eV among these 3 methods, or 11% of their mean size.", "They agree on the sign of each energy that more than one of them gives."], "rates_per_second": {"about": "At 25, 100, 250 and 400 °C, for crossing one copy of that saddle from the site that its barrier counts from, by transition-state theory with no tunnelling or recrossing. Every method takes rev-vdW-DF2's prefactors, which treat the adatom alone, on a held slab, as a quantum harmonic oscillator. The prefactors haven't been checked against measurements, and an error of 0.1 eV in a barrier changes a rate 49-fold at 25 °C and 5.6-fold at 400 °C.", "hopping, in the easiest direction": {"prefactor": "5.8e12, 6.1e12, 6.4e12, 6.6e12 (from vibrations of 7.8, 8.0 and 13.9 THz at the site, and 5.9 and 21.6 THz across the saddle)", "rev-vdW-DF2": "1.6e6, 3.5e7, 1.2e9, 8.2e9", "r²SCAN+rVV10": "1.3e7, 1.9e8, 3.9e9, 2.1e10", "RPBE": "1.7e7, 2.3e8, 4.4e9, 2.3e10", "fastest_over_slowest": "10, 6.5, 3.8, 2.8"}, "hopping, in any other direction": {"prefactor": "7.5e12, 7.8e12, 8.2e12, 8.3e12 (from vibrations of 7.8, 8.0 and 13.9 THz at the site, and 4.7 and 21.5 THz across the saddle)", "rev-vdW-DF2": "1.3e4, 7.6e5, 8.2e7, 1.1e9", "r²SCAN+rVV10": "1.8e4, 1.0e6, 1.0e8, 1.3e9", "RPBE": "1.4e6, 3.3e7, 1.2e9, 8.7e9", "fastest_over_slowest": "1.1e2, 43, 15, 8.1"}}, "routes_in_rev-vdW-DF2": {"barrier for hopping, in the easiest direction": "On the corrected potential the route has 2 moves, of 2.3 and 2.4 Å, and advances by (-3.0, 3.0) Å.", "barrier for hopping, in any other direction": "On the corrected potential the route has 3 moves, of 1.9, 1.9 and 1.0 Å, and advances by (3.0, 3.0) Å."}, "sites_and_saddles_in_rev-vdW-DF2": {"lowest site": {"nearest_neighbours_A": "1 Mo at 2.00, 2 Mo at 2.23", "height_over_the_clean_slab's_outermost_atom_A": 0.85, "most_displaced_atom_of_the_slab": "Mo, by 0.24 Å", "adatom's_Bader_charge_e": -1.06, "adatom's_Hirshfeld_moment_muB": 0.0, "change_in_the_work_function_eV": 0.07, "atoms_around_the_adatom_A": "O 0.00 0.00 0.00; Mo 1.15 1.14 -1.18; Mo -1.65 1.01 -1.10; Mo 1.01 -1.65 -1.10; Mo -1.83 -1.83 -1.25; N -0.32 2.76 -0.87; N 2.76 -0.32 -0.86; Mo -0.33 -0.33 -3.02; N -3.34 -0.35 -0.84; N -0.35 -3.34 -0.84; N -1.81 1.21 -3.11; N 1.21 -1.81 -3.11; Mo -0.30 2.69 -3.03; Mo 2.69 -0.30 -3.02"}, "saddle of the hop in the easiest direction": {"energy_over_the_lowest_site_eV": 0.388, "nearest_neighbours_A": "1 Mo at 1.77", "height_over_the_clean_slab's_outermost_atom_A": 1.37, "most_displaced_atom_of_the_slab": "Mo, by 0.28 Å", "adatom's_Bader_charge_e": -0.91, "adatom's_Hirshfeld_moment_muB": 0.0, "change_in_the_work_function_eV": 0.21, "adatom's_rough_share_of_the_motion_along_the_path": 0.81, "atoms_around_the_adatom_A": "O 0.00 0.00 0.00; Mo 0.29 -0.96 -1.46; Mo 0.46 1.89 -1.73; N 2.05 0.47 -1.64; N -1.06 -2.57 -1.41; Mo -2.58 -1.07 -1.78; Mo -1.03 0.44 -3.43; Mo -2.55 1.97 -1.67; N 0.48 -1.07 -3.63; N -1.03 3.45 -1.36; Mo 3.46 -1.05 -1.79"}, "saddle of the hop in another direction": {"energy_over_the_lowest_site_eV": 0.519, "nearest_neighbours_A": "1 Mo at 1.76", "height_over_the_clean_slab's_outermost_atom_A": 1.37, "most_displaced_atom_of_the_slab": "Mo, by 0.25 Å", "adatom's_Bader_charge_e": -0.88, "adatom's_Hirshfeld_moment_muB": 0.0, "change_in_the_work_function_eV": 0.22, "adatom's_rough_share_of_the_motion_along_the_path": 0.83, "atoms_around_the_adatom_A": "O 0.00 0.00 0.00; Mo 0.64 0.62 -1.52; N -0.86 2.25 -1.44; N 2.27 -0.88 -1.44; Mo -2.31 0.68 -1.66; Mo 0.71 -2.35 -1.66; Mo -0.82 -0.85 -3.45; Mo -2.31 -2.34 -1.77; Mo 0.72 3.66 -1.67; Mo 3.69 0.68 -1.67; N -3.81 -0.84 -1.37; N -0.81 -3.84 -1.37"}, "other site 1": {"energy_over_the_lowest_site_eV": 0.139, "nearest_neighbours_A": "1 Mo at 1.70", "height_over_the_clean_slab's_outermost_atom_A": 1.73, "most_displaced_atom_of_the_slab": "Mo, by 0.32 Å", "adatom's_Bader_charge_e": -0.81, "adatom's_Hirshfeld_moment_muB": 0.0, "change_in_the_work_function_eV": 0.25, "atoms_around_the_adatom_A": "O 0.00 0.00 0.00; Mo 0.00 0.00 -1.70; N 1.53 1.53 -1.93; N -1.53 -1.53 -1.93; Mo 3.00 0.02 -2.14; Mo -0.02 -3.00 -2.14; Mo 0.01 3.01 -2.14; Mo -3.01 -0.02 -2.14; N 0.00 0.00 -4.01"}, "other site 2": {"energy_over_the_lowest_site_eV": 0.373, "nearest_neighbours_A": "1 Mo at 1.70", "height_over_the_clean_slab's_outermost_atom_A": 1.78, "most_displaced_atom_of_the_slab": "Mo, by 0.46 Å", "adatom's_Bader_charge_e": -0.79, "adatom's_Hirshfeld_moment_muB": 0.0, "change_in_the_work_function_eV": 0.27, "atoms_around_the_adatom_A": "O 0.00 0.00 0.00; Mo 0.00 0.00 -1.70; N -1.55 1.55 -1.86; N 1.55 -1.56 -1.86; Mo 0.00 3.00 -2.09; Mo -3.00 0.00 -2.09; Mo 3.00 0.00 -2.09; Mo 0.00 -3.00 -2.09"}}, "in_the_other_searches": {"RPBE": {"lowest site": {"nearest_neighbours_A": "1 Mo at 1.71", "size_of_the_adatom's_moment_muB": 0.0}, "saddle of the easiest hop": {"nearest_neighbours_A": "1 Mo at 1.80", "size_of_the_adatom's_moment_muB": 0.0}}}, "clean_surface": {"work_function_eV": {"rev-vdW-DF2": 4.14, "r²SCAN+rVV10": 3.77, "RPBE": 3.64}, "top_layer's_d_band_centre_from_the_Fermi_level_eV": {"rev-vdW-DF2": {"Mo": -0.27}}, "largest_Hirshfeld_moment_of_an_atom_muB": {"rev-vdW-DF2": 0.0, "r²SCAN+rVV10": 0.51, "RPBE": 0.0}}, "free_atom": {"moment_muB": {"rev-vdW-DF2": 2.0, "r²SCAN+rVV10": 2.0, "RPBE": 2.0}}, "notes_on_the_results": {"doubts": ["The clean slab is magnetic in r²SCAN+rVV10 (up to 0.51 μB on an atom), but not in rev-vdW-DF2 and RPBE. That magnetism may be an error of the functional, which its values then carry."]}, "run_times": ["r²SCAN+rVV10 relaxation of a clean slab (96 atoms): 3,805 s on 16 vCPUs (AMD EPYC).", "rev-vdW-DF2 relaxation of a clean slab, 2 runs (96 atoms): 217 to 707 s each on 16 vCPUs (AMD EPYC).", "search for sites and paths on the learned potential PET-MAD-S v1.6.0 (97 atoms): 465 s on 8 vCPUs (AMD EPYC).", "rev-vdW-DF2 single points that steer the search in the DFT code, 3 runs (97 atoms): 350 to 717 s each on 16 vCPUs (AMD EPYC, Intel Xeon).", "search for sites and paths on the learned potential PET-OMAD-S v1.0.0, corrected to the DFT points so far, 8 runs (97 atoms): 226 to 461 s each on 8 vCPUs (AMD EPYC).", "rev-vdW-DF2 points that settle a minimum, and its search for lower states, in the DFT code, 3 runs (97 atoms): 550 to 2,450 s each on 16 vCPUs (AMD EPYC, Intel Xeon).", "rev-vdW-DF2 points that settle a saddle, and its search for lower states, in the DFT code, 4 runs (97 atoms): 403 to 1,150 s each on 16 vCPUs (AMD EPYC, Intel Xeon).", "rev-vdW-DF2 single point of a clean slab, with the search for lower states, in the DFT code (96 atoms): 525 s on 16 vCPUs (AMD EPYC).", "rev-vdW-DF2 states of a free atom in the DFT code (1 atoms): 38 s on 8 vCPUs (AMD EPYC).", "rev-vdW-DF2 single points for the adatom's vibrations in the DFT code, 3 runs (97 atoms): 346 to 403 s each on 16 vCPUs (AMD EPYC, Intel Xeon).", "r²SCAN+rVV10 single point of a clean slab, with the search for lower states, in the DFT code (96 atoms): 3,986 s on 16 vCPUs (Intel Xeon).", "r²SCAN+rVV10 states of a free atom in the DFT code (1 atoms): 51 s on 8 vCPUs (AMD EPYC).", "r²SCAN+rVV10 points that settle a minimum, and its search for lower states, in the DFT code, 2 runs (97 atoms): 2,311 to 4,325 s each on 32 vCPUs (Intel Xeon).", "r²SCAN+rVV10 points that settle a saddle, and its search for lower states, in the DFT code, 2 runs (97 atoms): 1,108 to 1,924 s each on 32 vCPUs (AMD EPYC, Intel Xeon).", "RPBE relaxation of a clean slab, 2 runs (96 atoms): 234 to 774 s each on 16 vCPUs (AMD EPYC).", "RPBE single point of a clean slab, with the search for lower states, in the DFT code (96 atoms): 645 s on 16 vCPUs (AMD EPYC).", "RPBE states of a free atom in the DFT code (1 atoms): 16 s on 8 vCPUs (AMD EPYC).", "RPBE points that settle a minimum, and its search for lower states, in the DFT code, 3 runs (97 atoms): 715 to 3,464 s each on 16 vCPUs (AMD EPYC, Intel Xeon).", "RPBE points that settle a saddle, and its search for lower states, in the DFT code, 4 runs (97 atoms): 667 to 1,696 s each on 16 vCPUs (AMD EPYC, Intel Xeon).", "RPBE single points that steer the search in the DFT code, 2 runs (97 atoms): 100 to 238 s each on 16 vCPUs (AMD EPYC, Intel Xeon)."]}